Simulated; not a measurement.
{"formula": "LiInSe2", "space_group": "Pna2_1", "property": "point defect", "of": {"defect": "interstitial Se"}, "method": {"name": "HSE06 supercell at one k-point, with the atoms held where r²SCAN+rVV10 left them after a search in PBEsol, and corrected for its size", "program": "VASP 6.6.1, with our DFT code for the band gap and the permittivities, and pydefect 0.10.1 for the correction"}, "notes": ["Charges from +2 to −2 were calculated, in a supercell of 48 atoms whose images lie 9.9 Å apart. There, at one mean-value k-point, away from Γ, VASP relaxed 16 defect structures with PBEsol, and then, with r²SCAN+rVV10, the best at each charge that the defect held. A relaxation stops, often at its first step in the second functional, once it is predicted to gain under 4 meV more in the first or 8 meV in the second, and that gain is counted. One that runs out of steps may have up to 50 meV left. The size correction (after Kumagai and Oba) uses a static permittivity of 7.5 to 8.4 by axis.", "VASP then ran HSE06 on six of the defect's structures and on the perfect cell, with the atoms held. Those are the states that were stable in r²SCAN or might become so, and the hybrid hasn't tested any other charge. The valence-band top is the perfect cell's highest level, moved by r²SCAN's step from its k-point to the true top, and the gap of 2.7 eV is HSE06's by our DFT code.", "Each charge's spin was chosen at a k-point that splits degenerate levels, and in PBEsol unless another came close there, so a higher one may be the true one. Only its likeliest places were calculated, so a lower one may have been missed. Only the nearest neighbours are listed, so longer bonds may be left out.", "The remaining notes are on the crystal's structure and ground state.", "The gap in r²SCAN+rVV10 is typically 20 to 30% too narrow, by our tests."], "caution": "Some of these results are doubtful; see the notes after them.", "values": {"host_band_gap_eV": 2.66, "stable_charges": [2, 1, 0, -2], "transition_levels": [{"charges": "+2/+1", "above_valence_band_eV": 0.47, "below_conduction_band_eV": 2.19}, {"charges": "+1/0", "above_valence_band_eV": 0.54, "below_conduction_band_eV": 2.11}, {"charges": "0/-2", "above_valence_band_eV": 2.57, "below_conduction_band_eV": 0.09}]}, "structure": {"cell": {"a": 7.22, "b": 8.419, "c": 6.824}, "sites": [["Li", "4a", 0.0872, 0.1233, 0], ["In", "4a", 0.0802, 0.6257, 0.0019], ["Se", "4a", 0.0811, 0.6307, 0.3823], ["Se", "4a", 0.0824, 0.121, 0.3722]], "relaxed_in": "r²SCAN+rVV10", "starting_structure": "a calculated one from the Materials Project"}, "ground_state": {"method": "r²SCAN+rVV10", "program": "our DFT code", "energy_above_hull_meV_per_atom": 0, "magnetic_order": "none"}, "notes_on_the_results": {"notes": ["As the Fermi level rises through the gap, the defect's charge goes from +2 to +1, then 0, then −2. (+2/+1) lies 0.47 eV above the valence-band top and 2.19 eV below the conduction-band bottom. (+1/0) lies 0.54 eV above the valence-band top and 2.11 eV below the conduction-band bottom. (0/−2) lies 2.57 eV above the valence-band top and 0.09 eV below the conduction-band bottom. It takes more than one electron at once (negative U), and there the charge −1 lies 0.53 eV higher.", "Counting from the valence-band top, the study from r²SCAN+rVV10's energies, in the same gap, has (+2/+1) at 0.29 eV; (+1/0) at 0.56 eV; (0/−2) at 2.41 eV.", "At a charge of −2, it has 3 Li at 2.53 to 2.78 Å, 3 In at 2.68 to 2.81 Å and 1 Se at 3.08 Å, and 2 Se atoms have moved 0.6 to 0.7 Å away from it. At a charge of 0, it has 1 Se at 2.37 Å, 1 In at 2.53 Å and 1 Li at 2.56 Å, and one Se atom has moved 1.2 Å away from it. At a charge of +1, with one unpaired electron and 71% of the atoms' spin on two Se, it has 1 Se at 2.32 Å, 1 In at 2.64 Å and 1 Li at 2.68 Å, and one Se atom has moved 1.1 Å away from it. At a charge of +2, it has 3 Se at 2.42 to 2.80 Å and 1 Li at 2.53 Å, and one Se atom has moved 0.8 Å away from it.", "That near the conduction-band bottom, and at so high a charge, (0/−2) may not lie in the gap at all, given the error of the correction for the cell's size.", "The charge +1 is stable by only 0.04 eV, which is within this method's error, so it may not be stable at all. HSE06 often makes so wide a gap too narrow, by a few tenths of an eV or, in the widest, by over 2 eV, so levels may lie further from one edge or both than is given, and one just inside the true gap may be missed.", "Another form of this crystal is 1 meV per atom lower, so this one may be unstable to a distortion that this supercell can't hold."], "on_the_method": {"known_error": "This sort of defect wasn't checked systematically, but donors' levels deeper than 0.1 eV were 0.3 eV from measured ones on average, and anion vacancies' 0.5 eV."}}, "run_times": {"this_property": ["Our DFT code, r²SCAN single point, 2 runs (16 atoms): 13 s (24 k-points) and 29 s (96 k-points) on 4 vCPUs (Intel Xeon 6975P-C).", "Our DFT code, r²SCAN single point with band energies, 3 runs (16 atoms): from 15 s (24 k-points, bands at 4 k-points) to 53 s (54 k-points, bands at 4 k-points) on 4 vCPUs (Intel Xeon), summing to 2.0 min.", "Our DFT code, HSE06 single point (16 atoms, 36 k-points): 1.8 min on 16 vCPUs (AMD EPYC).", "Our DFT code, r²SCAN DFPT Γ-point phonons, permittivity and Born charges with their ground state (16 atoms, 36 k-points, further k-points of its own for the field's response): 73 s on 16 vCPUs (AMD EPYC).", "pydefect, finite-size charge corrections, 29 runs: 2 to 4 s each on 4 vCPUs, summing to 67 s.", "Its runs, timed or not, include those on the perfect crystal, and the semilocal search for the defect's structures."]}}